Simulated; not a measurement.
{"formula": "MgMn2Fe2(PO4)4", "space_group": "Pm", "property": "relaxed structure and formation energy", "method": {"name": "r²SCAN+U (U = 1.7 eV on Mn and 2.5 eV on Fe)", "program": "dft", "known_error": "On oxides and halides with a U in our tests, it missed measured formation enthalpies by 0.03 eV per atom and volumes by 1% on average. Its competing phases and elements may have used any of our builds. Put on one zero, their energies agreed within 0.13 meV per atom in nine of ten, but about one magnetic run in fifty ended in another state."}, "notes": ["A learned potential took the relaxation's first steps, and DFT finished it. No distortion of lower symmetry was looked for, except any that an order of spins or orbitals brings, so the crystal may be unstable against one.", "The hull is built from a list of measured and predicted phases of these elements, in the same method. Most of those were relaxed by a learned potential and then loosely by DFT, which in a few left the potential's cell as it was.", "The energies of the metals with a U, and of O₂, F₂ and Cl₂, each have a shift that is fitted to measured formation enthalpies.", "A label such as Mn1 counts that element's sites, in the structure's order.", "The formation energy is relative to hcp Mg, Mn's fitted energy, Fe's fitted energy, black P (measured enthalpies usually start from red P or else from white P, which lies higher) and O₂'s fitted energy.", "Its gap is called direct or indirect in the zone of the magnetic cell, which is twice as large as the crystal's primitive cell and folds its bands.", "In our tests on oxides, the gap in r²SCAN with a U missed measured ones by 0.5 eV on average, and was about as often too wide as too narrow.", "r²SCAN+U can choose the wrong magnetic order, or give one to a crystal that really has none."], "caution": "Some of these results are doubtful; see the notes after them.", "structure": {"cell": {"a": 4.972, "b": 5.908, "c": 9.848, "beta": 92.48}, "sites": [["Mg", "1a", 0.0024, 0, 0.0015], ["Mn", "1a", -0.0072, 0, 0.6424], ["Mn", "1b", 0.4916, 0.5, 0.7062], ["Fe", "1a", 0.5962, 0, 0.1807], ["Fe", "1b", 0.1431, 0.5, 0.2167], ["P", "1a", 0.1737, 0, 0.3451], ["P", "1a", 0.4696, 0, 0.838], ["P", "1b", 0.696, 0.5, 0.0205], ["P", "1b", 0.9393, 0.5, 0.5267], ["O", "1a", 0.2615, 0, 0.4913], ["O", "1a", 0.393, 0, 0.9905], ["O", "1a", 0.7762, 0, 0.8345], ["O", "1a", 0.872, 0, 0.3198], ["O", "1b", 0.2472, 0.5, 0.5588], ["O", "1b", 0.4088, 0.5, 0.0642], ["O", "1b", 0.7248, 0.5, 0.8671], ["O", "1b", 0.9137, 0.5, 0.3701], ["O", "2c", 0.3014, 0.2038, 0.2652], ["O", "2c", 0.3333, 0.2059, 0.7693], ["O", "2c", 0.7952, 0.2983, 0.591], ["O", "2c", 0.8596, 0.2936, 0.0842]], "relaxed_in": "r²SCAN+U (U = 1.7 eV on Mn and 2.5 eV on Fe)", "before_relaxation": {"source": "a calculated one from the Alexandria database", "space_group": "Pm", "cell": {"a": 5.051, "b": 5.991, "c": 10.026, "beta": 91.76}, "sites": [["Mg", "1a", 0, 0, 0], ["Mn", "1a", 0.0007, 0, 0.6449], ["Mn", "1b", 0.5002, 0.5, 0.7062], ["Fe", "1a", 0.5883, 0, 0.1794], ["Fe", "1b", 0.1408, 0.5, 0.2167], ["P", "1a", 0.1612, 0, 0.342], ["P", "1a", 0.4694, 0, 0.838], ["P", "1b", 0.6969, 0.5, 0.023], ["P", "1b", 0.9529, 0.5, 0.5282], ["O", "1a", 0.2464, 0, 0.487], ["O", "1a", 0.3904, 0, 0.9892], ["O", "1a", 0.7748, 0, 0.8343], ["O", "1a", 0.8632, 0, 0.317], ["O", "1b", 0.2571, 0.5, 0.556], ["O", "1b", 0.4128, 0.5, 0.0698], ["O", "1b", 0.7244, 0.5, 0.8717], ["O", "1b", 0.9217, 0.5, 0.3732], ["O", "2c", 0.2925, 0.202, 0.2637], ["O", "2c", 0.3341, 0.2032, 0.7689], ["O", "2c", 0.8096, 0.2992, 0.5933], ["O", "2c", 0.8597, 0.2943, 0.0852]]}}, "values": {"formation_energy_eV_per_atom": -2.338, "energy_above_hull_meV_per_atom": 74, "band_gap_eV": 0.28, "gap_is_direct": false, "least_direct_gap_eV": 0.56, "density_g_per_cm3": 3.59, "volume_Å3_per_atom": 11.56, "magnetic_order": "antiferromagnetic", "kind_of_order_is_decided_in_this_method": false, "net_moment_μB_per_formula_unit": 0.0, "dimensions_of_bonding": 3, "is_polar": true, "nearest_neighbours_Å": {"P–O": 1.49, "Mn–O": 1.85, "Fe–O": 1.9, "Mg–O": 1.95}, "neighbours": {"Mg": "4 O (2 at 1.95 and 2 at 2.06 Å) [MgO₄ tetrahedron, angles 98 to 119°]", "Mn1": "6 O at 2.04 to 2.39 Å [MnO₆ octahedron, uneven bonds, angles 61 to 117°]", "Mn2": "6 O (4 at 1.85 to 2.02 and 2 at 2.27 Å)", "Fe1": "6 O (4 at 1.90 to 2.10 and 2 at 2.40 Å) [FeO₆ octahedron, uneven bonds, angles 70 to 102°]", "Fe2": "6 O at 1.93 to 2.24 Å", "P1, P2, P3 and P4": "4 O at 1.49 to 1.59 Å", "O1, O5 and O7": "1 P at 1.49 to 1.55 Å and 1 Mn at 1.85 to 2.04 Å (P–O–Mn 122 to 140°)", "O2": "1 P at 1.57 Å, 1 Mg at 1.95 Å and 1 Fe at 2.09 Å", "O3": "1 P at 1.53 Å, 1 Mg at 1.95 Å and 1 Mn at 2.22 Å", "O4, O6 and O8": "1 P at 1.51 to 1.54 Å and 1 Fe at 1.90 to 2.04 Å (P–O–Fe 139 to 149°)", "O9": "1 P at 1.59 Å and 2 Fe at 1.97 and 2.10 Å", "O10": "1 P at 1.54 Å and 2 Mn at 2.02 and 2.39 Å", "O11": "1 P at 1.54 Å and 2 Mn at 2.07 and 2.27 Å", "O12": "1 P at 1.58 Å, 1 Mg at 2.06 Å and 2 Fe at 2.24 and 2.40 Å"}, "shortest_distances_of_other_pairs_Å": {"Mg–Fe": 2.74, "Mg–Mn": 3.53, "Fe–Fe": 3.74, "Mn–Mn": 3.89}, "lowest_mixture_of_other_formulas": [{"formula": "MgMnP2O7", "space_group": "C2", "share_of_atoms": 0.44, "formation_energy_eV_per_atom": -2.666, "structure_is_from": "the Materials Project"}, {"formula": "FePO4", "space_group": "P-1", "share_of_atoms": 0.24, "formation_energy_eV_per_atom": -2.197, "structure_is_from": "the Materials Project"}, {"formula": "Mn2P2O7", "space_group": "C2/m", "share_of_atoms": 0.22, "formation_energy_eV_per_atom": -2.459}, {"formula": "Fe2O3", "space_group": "R-3c", "share_of_atoms": 0.1, "formation_energy_eV_per_atom": -1.703, "structure_is_from": "the Materials Project"}], "energy_above_that_mixture_meV_per_atom": 74}, "notes_on_the_results": {"notes": ["Through its 4 O, Mg shares an edge with 1 Fe, and corners with 1 Mn, 3 Fe and 4 P. Through its 6 O, Mn1 shares an edge with 1 P, and corners with 1 Mg, 4 Mn (Mn–O–Mn 124 to 130°) and 4 P. Through its 6 O, Mn2 shares an edge with 1 P, and corners with 4 Mn (Mn–O–Mn 124 to 130°) and 4 P. Through its 6 O, Fe1 shares edges with 1 Mg and 1 P, and corners with 1 Mg, 4 Fe (Fe–O–Fe 120 to 134°) and 4 P. Through its 6 O, Fe2 shares an edge with 1 P, and corners with 2 Mg, 4 Fe (Fe–O–Fe 120 to 134°) and 4 P. Through its 4 O, each P shares edges with 0 to 1 Mn and 0 to 1 Fe, and corners with 0 to 2 Mg, 1 to 3 Mn and 1 to 3 Fe.", "The FePO₄ in the mixture lies 17 meV per atom below a measured form, which is in space group P3_121 (COD 1518115).", "No other structure of this formula was found to lie lower.", "The magnetic order is undecided, since the lowest states are too close to rank with confidence.", "Occupations of the d shells' natural orbitals, out of 1 for each spin, with U = 2.5 eV on Fe and 1.7 eV on Mn: Mn1, majority 1.00 × 2, 0.99 × 2, 0.98 and minority 0.09, 0.07, 0.03 × 2, 0.02; Mn2, majority 0.99 × 4, 0.41 and minority 0.22, 0.12, 0.08, 0.07, 0.06; Fe1, majority 1.00 × 2, 0.99 × 2, 0.98 and minority 0.98, 0.12, 0.08, 0.06, 0.04; Fe2, majority 1.00 × 2, 0.99 × 3 and minority 0.24, 0.18, 0.13, 0.11, 0.09.", "The electrons with a U may settle in several states, and this is the lowest that a search found in this cell."]}, "run_times": {"relaxation_and_ground_state": ["The learned potential PET-OMat, first guess at the structure, which DFT may not use (25 atoms): 12 s on 4 vCPUs (Intel Xeon).", "r²SCAN+U single point, 48 runs (spin-polarised): from 12 s (50 atoms, 12 k-points, light settings) to 1.7 min (50 atoms, 64 k-points) on 16 vCPUs, summing to 32 min.", "r²SCAN+U single point (25 atoms, 36 k-points, spin-polarised): 81 s on 4 vCPUs (Intel Xeon).", "r²SCAN+U search for the lowest filling of the orbitals (25 atoms, 12 k-points, spin-polarised, light settings): 5.3 min on 4 vCPUs (Intel Xeon).", "r²SCAN+U search for the lowest filling of the orbitals (50 atoms, 9 k-points, spin-polarised, light settings): 22 s on 16 vCPUs (AMD EPYC).", "r²SCAN+U relaxation, 3 runs (spin-polarised, 8 steps): from 2.3 min (25 atoms, 72 k-points) to 5.2 min (25 atoms, 140 k-points) on 16 vCPUs (Intel Xeon), summing to 11 min.", "r²SCAN+U single point with band energies, 2 runs (50 atoms, 64 k-points, spin-polarised): 2.0 min (bands at 19 k-points) and 2.2 min (bands at 64 k-points) on 16 vCPUs (Intel Xeon).", "Together these used 13 vCPU-hours."]}}